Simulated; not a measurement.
{"material": "amorphous Sb₂₉Se₇₁", "family": "selector and phase-change alloys", "design": {"base": "Se", "second": "Sb", "second_percent": 29, "third": null, "third_percent": 0, "fourth": null, "fourth_percent": 0}, "nominal_atomic_percent": {"Sb": 29.0, "Se": 71.0}, "method": "One cell of this glass, which learned potentials quenched from the melt and DFT then relaxed. One cell's values scatter about the glass's. The melts were cooled under a load, which was chosen to bring six trial glasses near their measured densities. So fast a quench leaves more disorder than a real glass has, and the composition may really crystallise or unmix. VASP then calculated the cells in r²SCAN+rVV10 at one k-point, without spin. A cell counts as relaxed if no force is over 0.15 eV/Å. A learned potential proposes how the ions follow a strain or a field, and directions in which it slides are pinned. That can leave one cell's modulus a fifth too high. The moduli are Voigt's averages, an upper bound. Neighbours are counted within 0.4 Å of the sum of their covalent radii but not across four-membered rings, and their means are over the atoms. The mean bond length averages each kind of bond's median. The formation energy is from the elements' crystals and molecules, whose runs had their own cutoff and k-meshes, with no correction. The electrons' responses are plain r²SCAN's. The spectrum is of independent electrons on a finer mesh, with the empty bands raised by HSE06's shift. Tauc's line is fitted where α is 100,000 to 400,000 per cm. The index is at 1550 nm, from that spectrum alone. The index leaves out the defects' absorption, below the Tauc gap or under 0.25 eV in r²SCAN. A nearly gapless cell's index can be a fifth from the others'.", "check_against_measurements": {"summary": "Against measurements on chalcogenide films and glasses, this method's mean error, and its root-mean-square error in a change, were: density 3% low and 4% (32 cases, and 1 with no value); Young's modulus 14% low and 20% (32 cases); index 7% high and 11% (18 cases); dielectric constant κ 4% high and 24% (8 cases, and 2 with no value); Tauc gap 22% low and 29% (27 cases). Over amorphous materials of all sorts, they were 1% high and 2% for 50 bond lengths, and 1% high and 13% for 53 coordination numbers. Between like materials the Tauc gap did no better than predicting no change. There were too few cases to judge dielectric constant κ. No formation energy or thermal conductivity was compared.", "properties": {"density": {"bar": "met", "least_change_taken_as_resolved": "10%"}, "Young's modulus": {"bar": "missed, with an error in a change of 20%, against a bar of 13% and 44% for predicting no change", "least_change_taken_as_resolved": "22%"}, "refractive index": {"bar": "missed, with an error in a change of 11%, against a bar of 3.5% and 22% for predicting no change", "least_change_taken_as_resolved": "13%"}, "mean bond length": {"bar": "missed, with an error in a change of 2.7% among films, against a bar of 2% and 22% for predicting no change", "least_change_taken_as_resolved": "4%"}, "mean coordination number": {"bar": "missed, with an error in a change of 13% (15% among films), against a bar of 10% and 69% for predicting no change", "least_change_taken_as_resolved": "17%"}}, "failed": {"Tauc gap, between like materials": "an error in a change of 29%, against a bar of 9% and 24% for predicting no change"}}, "atoms_in_the_cell": {"Sb": 28, "Se": 69}, "density_g_per_cm3": 5.028, "youngs_modulus_gpa": 19.177, "mean_bond_length_angstrom": 2.593, "formation_energy_ev_per_atom": -0.101, "bulk_modulus_gpa": 16.638, "shear_modulus_gpa": 7.331, "failures": [], "structure_from_the_learned_potential": {"cubic_cell_side_angstrom": 14.167, "positions_angstrom": {"Sb": [[5.442, 6.152, 9.807], [8.646, 8.67, 10.918], [7.853, 1.045, 7.24], [5.045, 10.179, 3.288], [5.267, 4.277, 5.066], [0.197, 13.261, 7.79], [2.151, 2.866, 11.461], [4.173, 9.587, 11.551], [11.524, 6.882, 8.491], [11.756, 8.163, 4.859], [3.467, 1.258, 3.897], [11.845, 13.236, 10.937], [6.258, 11.828, 7.047], [0.18, 6.726, 2.033], [7.562, 6.888, 3.996], [13.498, 13.917, 0.204], [2.211, 13.175, 11.745], [1.813, 12.207, 4.248], [12.489, 3.677, 0.439], [9.039, 10.592, 3.418], [5.52, 12.421, 0.21], [9.212, 12.888, 0.214], [7.907, 12.904, 10.326], [11.429, 0.455, 2.943], [1.5, 7.888, 5.012], [2.22, 9.788, 8.522], [0.115, 3.309, 3.702], [11.491, 7.084, 12.739]], "Se": [[13.42, 12.005, 12.629], [5.277, 12.716, 2.972], [8.439, 4.49, 3.349], [13.219, 8.858, 13.437], [13.624, 6.016, 9.962], [5.92, 14.078, 8.549], [5.334, 3.747, 7.743], [8.615, 5.181, 12.575], [3.306, 10.177, 5.27], [4.728, 9.331, 8.916], [13.912, 5.726, 4.867], [5.468, 4.069, 11.458], [11.425, 5.97, 0.963], [2.821, 6.232, 9.972], [1.657, 9.619, 11.093], [9.023, 7.255, 6.662], [4.96, 11.998, 11.492], [8.935, 2.96, 12.037], [2.581, 12.398, 8.564], [2.289, 12.958, 0.28], [12.86, 1.918, 6.153], [0.879, 4.084, 1.244], [12.296, 4.36, 10.937], [8.988, 13.981, 2.711], [4.818, 4.945, 1.865], [2.723, 3.527, 4.923], [11.681, 3.367, 2.914], [5.82, 2.846, 1.098], [11.041, 10.82, 1.218], [7.077, 2.672, 10.522], [11.707, 3.323, 7.609], [5.514, 7.459, 12.126], [7.442, 10.719, 0.412], [13.109, 8.42, 7.159], [2.658, 7.254, 2.782], [8.377, 5.016, 7.01], [6.911, 9.731, 5.047], [10.61, 10.43, 5.477], [9.522, 0.502, 9.255], [13.692, 9.197, 3.353], [0.723, 7.224, 13.604], [2.327, 5.56, 7.763], [3.688, 6.844, 6.375], [1.675, 2.63, 8.871], [3.911, 1.008, 11.78], [3.168, 13.716, 5.891], [11.246, 0.262, 5.601], [1.891, 10.628, 0.486], [6.506, 6.509, 1.504], [8.196, 10.991, 8.568], [3.836, 1.732, 1.2], [12.65, 12.161, 2.238], [14.012, 11.644, 5.818], [3.919, 9.571, 0.105], [11.099, 0.749, 13.831], [9.534, 3.833, 5.369], [7.094, 0.238, 13.667], [12.654, 2.429, 9.655], [9.326, 8.318, 13.413], [12.757, 11.655, 9.022], [0.833, 0.62, 3.128], [9.403, 8.099, 2.644], [8.027, 13.17, 5.672], [11.1, 8.919, 10.072], [9.916, 11.65, 11.701], [0.288, 1.083, 11.865], [6.014, 1.86, 4.541], [8.687, 6.04, 10.36], [3.814, 2.0, 8.121]]}}, "structure_relaxed_by_dft": {"cubic_cell_side_angstrom": 14.302, "positions_angstrom": {"Sb": [[5.642, 6.165, 9.881], [8.835, 8.645, 11.041], [8.063, 1.117, 7.23], [5.12, 10.203, 3.451], [5.307, 4.255, 5.21], [0.016, 13.31, 7.771], [2.013, 2.864, 11.494], [4.318, 9.786, 11.569], [11.748, 6.805, 8.733], [11.624, 8.07, 5.075], [3.508, 1.34, 3.889], [11.932, 13.268, 10.919], [6.345, 12.066, 7.05], [0.058, 6.821, 2.379], [7.426, 6.874, 3.661], [13.612, 13.887, 0.058], [2.214, 13.324, 11.787], [1.781, 12.478, 4.147], [12.439, 3.834, 0.646], [8.926, 10.679, 3.759], [5.642, 12.646, 0.135], [9.369, 12.958, 0.153], [7.916, 13.205, 10.353], [11.616, 0.254, 3.128], [1.843, 8.082, 5.233], [2.107, 9.876, 8.707], [0.033, 3.196, 3.843], [11.646, 7.128, 12.955]], "Se": [[13.608, 12.033, 12.53], [5.343, 12.685, 3.047], [8.539, 4.58, 3.302], [13.345, 8.938, 13.779], [13.904, 6.026, 10.325], [6.063, 0.071, 8.513], [5.367, 3.736, 7.835], [8.883, 5.155, 12.757], [3.309, 10.346, 5.365], [4.661, 9.564, 8.938], [13.911, 5.759, 4.755], [5.648, 4.092, 11.546], [11.62, 6.194, 1.302], [3.009, 6.278, 10.064], [1.736, 9.68, 11.279], [9.232, 7.534, 7.278], [5.079, 12.24, 11.56], [9.232, 2.972, 12.123], [2.38, 12.496, 8.605], [2.274, 13.038, 0.214], [12.944, 1.873, 6.278], [0.658, 4.064, 1.355], [12.489, 4.336, 11.128], [9.18, 13.98, 2.629], [4.745, 5.038, 1.676], [2.752, 3.645, 4.877], [11.74, 3.109, 3.061], [5.842, 2.931, 1.126], [11.063, 10.939, 0.901], [7.259, 2.673, 10.67], [11.945, 3.574, 7.588], [5.745, 7.668, 12.086], [7.591, 10.942, 0.287], [13.168, 8.344, 7.222], [2.601, 7.423, 2.866], [8.464, 5.3, 7.097], [6.962, 9.761, 5.34], [10.738, 10.484, 5.583], [9.695, 0.537, 9.231], [13.478, 9.075, 3.382], [0.634, 7.312, 14.079], [2.418, 5.654, 7.869], [3.872, 6.891, 6.446], [1.615, 2.717, 8.86], [3.855, 1.081, 11.829], [3.078, 13.956, 5.853], [11.17, 0.316, 5.791], [2.036, 10.697, 0.394], [6.433, 6.579, 1.235], [8.095, 11.146, 8.763], [3.966, 1.664, 1.167], [12.772, 12.073, 1.962], [14.076, 11.822, 5.669], [4.129, 9.759, 0.022], [11.213, 0.547, 13.902], [9.71, 4.305, 5.387], [7.403, 0.243, 13.761], [12.747, 2.534, 9.652], [9.4, 8.303, 13.562], [12.715, 11.653, 8.976], [0.916, 0.606, 2.985], [9.354, 8.291, 2.688], [8.198, 13.312, 5.679], [11.428, 8.774, 10.481], [9.901, 11.836, 11.798], [0.241, 0.977, 11.827], [6.013, 1.824, 4.61], [8.866, 6.045, 10.518], [3.771, 2.031, 8.223]]}}, "run_times": ["melt and quench on a learned NEP in LAMMPS, and an anneal on PET-MAD-S 1.6, 6 runs (97 to 103 atoms): 684 to 1,301 s each on 4 vCPUs (AMD EPYC, Intel Xeon).", "r²SCAN+rVV10 relaxation in VASP, 6 runs (97 to 103 atoms): 830 to 1,766 s each on 16 vCPUs (AMD EPYC, Intel Xeon).", "r²SCAN response to a field in VASP, 2 runs (97 to 103 atoms): 3,202 to 4,173 s each on 16 vCPUs (AMD EPYC).", "r²SCAN+rVV10 force constants in VASP, 2 runs (97 to 103 atoms): 620 to 712 s each on 16 vCPUs (AMD EPYC, Intel Xeon).", "r²SCAN+rVV10 elastic constants in VASP, 6 runs (97 to 103 atoms): 1,041 to 1,523 s each on 16 vCPUs (AMD EPYC, Intel Xeon).", "HSE06 levels in VASP, 4 runs (97 to 103 atoms): 150 to 359 s each on 16 vCPUs (AMD EPYC, Intel Xeon).", "r²SCAN optical spectrum in VASP, 4 runs (97 to 103 atoms): 449 to 939 s each on 16 vCPUs (AMD EPYC, Intel Xeon).", "r²SCAN response to a field in VASP, with no result, 2 runs: 60 to 80 s each on 16 vCPUs (Intel Xeon)."]}